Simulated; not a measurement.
{"subject": "Diffusion of P along the coincidence interface of Cu(111) with N-terminated wurtzite AlN(000-1)", "series": ["Solutes and the host's own atoms diffusing along the coincidence interface of Cu(111) with N-terminated wurtzite AlN(000-1), in which the moving element changes", "Diffusion of P along interfaces of Cu (fcc), in which the liner or cap changes"], "method": "Plane-wave PAW r²SCAN, at a cutoff of 510 eV, with no spin–orbit coupling, zero-point energy, tunnelling or entropy. The periodic cell has 160 sites and one defect, 9.1 Å from its images. Its size is fixed, as are the atoms at its second interface, 14.5 Å away through the Cu and 10.2 Å on the other side. The perfect crystal's cell has 108 sites, and meshes that are about as dense. A learned potential proposed the defect's forms and the hops between them, some of several atoms at once, from 4.5 Å into the Cu, where heights are negative, to 1.0 Å beyond the interface. The guest wasn't tried on the sites of the AlN or inside that, where it may lie lower. An optimiser of ours then relaxed on r²SCAN's forces the forms that might be lowest, and the forms and saddles of the lowest routes, aiming at 0.03 eV/Å, on 6 k-points and with a Gaussian smearing of 0.25 eV. Those runs had no spin. It passed by those of the host's hops that the potential, corrected by the case's DFT results, put about 0.3 eV or more under their route's top. For some lesser hop it found only a path that stays under the route's top, and no saddle. Hops in which atoms pass from site to site in a ring round the cell were left out. Each relaxed hop was traced from end to end, in steps that move no atom by more than about 1 Å, so a short one may have no points but its ends and its top. No frequencies were calculated. Each energy is a single point on 34 k-points, with a search for lower electronic states, extrapolated from a smearing of 0.15 eV. There the program solves a few k-points and interpolates to the rest, and the search's trials take a coarser mesh. The other methods are such single points on r²SCAN's deciding structures, on 34 k-points, scaled to their own volume of Cu: PBEsol (480 eV, lengths × 0.9964) and RPBE (480 eV, lengths × 1.0269). Lengths, charges and moments are r²SCAN's. A route is a chain of hops that carries P on without end, at least partly along the named direction, and its migration barrier is its highest point over that defect's lowest form. A guest and its vacancy or extra atom travel together, within about half the cell's width, so routes on which they part are left out. Each activation energy counts from the lowest state in its own cell, so where the interface binds the mover it can have a higher one than the crystal and still carry more. An activation energy adds the cost of forming that defect from the lowest state of P in the same cell, with the host's atoms taken from or given to the perfect crystal.", "known_errors": "In random cases without a gap, a second search, twice as hard and on another potential, changed the easiest direction's value by 0.03 eV on average (2% of the mean value), and by over 0.1 eV in 4 of 32, and the other direction's by 0.02 eV on average (1% of the mean value), and by over 0.1 eV in 3 of 32. In tests, mostly of metals' grain boundaries, a new search in a cell of about twice the area changed the easiest direction's value by 0.15 eV on average (8% of the mean value), and by over 0.1 eV in 7 of 12, and the other direction's by 0.13 eV on average (6% of the mean value), and by over 0.1 eV in 3 of 11. One ordered boundary or interface at 0 K isn't a real one, which is more disordered and has many routes.", "lab_check": "This sort missed its lab check, of activation energies along wires' interfaces. Differences between liners or caps were off by 0.39 eV, or 128% of their measured size. Real liners and caps are often amorphous, and ours are crystals.", "clean_interface": {"method": "r²SCAN", "surface_cells_of_wire_and_partner": [13, 9], "angle_between_their_shortest_lattice_vectors_deg": 13.9, "wire_strain_percent": 0, "partner_principal_strains_percent": [-2.2, -2.2], "wire_thickness_A": 14.5, "partner_thickness_A": 10.3, "wire_atoms_in_a_full_layer": 13, "wire_atoms_added_at_the_interface": -3, "wires_outer_layers": [{"atoms": 10, "spacing_from_the_partners_first_layer_A": 1.85}], "pairs_across_the_interface": {"Cu-Al": {"shortest_A": 2.76, "within_3.04_A": {"pairs_per_nm2": 25.0, "mean_A": 2.9}}, "Cu-N": {"shortest_A": 1.92, "within_2.44_A": {"pairs_per_nm2": 16.7, "mean_A": 2.06}}}, "work_of_parting_one_layer_within_the_wire_J_m2": 3.4, "found_by": "learned potentials' searches over translations and the number of the wire's atoms, with the lowest forms relaxed in r²SCAN. The orientation and termination were chosen, and the interface was kept sharp."}, "doubts": ["Some of these results are doubtful; see the notes after them."], "in_the_perfect_crystal": [{"defect": "P on a site", "searched": {"PET-MAD": {"starts": 5, "forms": 1}, "r²SCAN": {"forms": 1}}, "forms": [{"form": "A", "P": {"neighbours_A": {"Cu": [2.53, 2.53, 2.53, 2.53, 2.53, 2.53, 2.53, 2.53, 2.53, 2.53, 2.53, 2.53]}, "next_atom_beyond_those_A": 3.6, "Voronoi_volume_A3": 11.4, "from_the_nearest_Cu_site_A": 0.0, "Bader_charge_e": -0.57}, "over_the_lowest_form_eV": {"r²SCAN": 0.0}}], "lowest_form_over_the_lowest_state_of_P_here_eV": {"r²SCAN": 0.0, "PBEsol": 0.0, "RPBE": 0.0}}, {"defect": "P in place of Cu, with one Cu vacancy", "searched": {"PET-MAD": {"starts": 20, "forms": 5, "paths": 9}, "r²SCAN": {"forms": 1, "paths": 2}}, "forms": [{"form": "A", "P": {"neighbours_A": {"Cu": [2.48, 2.48, 2.48, 2.48, 2.5, 2.53, 2.53, 2.53, 2.53, 2.53, 2.54]}, "next_atom_beyond_those_A": 3.59, "Voronoi_volume_A3": 12.0, "from_the_nearest_Cu_site_A": 0.01, "Bader_charge_e": -0.57}, "emptiest_Cu_site_before_it_was_emptied": {"neighbours_A": {"Cu": [2.53, 2.53, 2.53, 2.53, 2.53, 2.53, 2.53, 2.53, 2.53, 2.53, 2.53, 2.53]}, "next_atom_beyond_those_A": 3.58, "Voronoi_volume_A3": 11.4}, "nearest_atom_to_that_site_now_A": 2.47, "P_to_that_A": 2.52, "over_the_lowest_form_eV": {"r²SCAN": 0.0}}], "lowest_form_over_the_lowest_state_of_P_here_eV": {"r²SCAN": 0.88, "PBEsol": 1.01, "RPBE": 0.78}, "main_hops": [{"hop": 1, "between_forms": ["A", "A"], "atoms_that_move_A": [["P", 2.52]], "P_at_the_top": {"neighbours_A": {"Cu": [2.25, 2.25, 2.26, 2.26]}, "next_atom_beyond_those_A": 2.73, "Voronoi_volume_A3": 14.1, "Bader_charge_e": -0.41}, "top_over_its_two_ends_eV": {"r²SCAN": [0.6, 0.6]}, "top_over_the_lowest_form_eV": {"r²SCAN": 0.6}}, {"hop": 2, "between_forms": ["A", "A"], "atoms_that_move_A": [["Cu", 2.42]], "Cu_at_the_top": {"neighbours_A": {"P": [2.25], "Cu": [2.34, 2.36, 2.37, 2.68, 2.68, 2.79, 2.79]}, "next_atom_beyond_those_A": 3.22, "Voronoi_volume_A3": 14.4, "Bader_charge_e": 0.15}, "top_over_its_two_ends_eV": {"r²SCAN": [0.62, 0.62]}, "top_over_the_lowest_form_eV": {"r²SCAN": 0.62}}], "lowest_route_in_any_direction": {"hops_in_a_repeat": 4, "repeat_A": 2.53, "highest_hop": 2, "migration_barrier_eV": {"r²SCAN": 0.62, "PBEsol": 0.63, "RPBE": 0.51}}}, {"defect": "P as an interstitial, or on a site beside an interstitial Cu atom", "searched": {"PET-MAD": {"starts": 59, "forms": 5, "paths": 168}, "r²SCAN": {"forms": 1, "paths": 2, "further_tops_looked_at": 1}}, "forms": [{"form": "A", "P": {"neighbours_A": {"Cu": [2.06, 2.15, 2.15, 2.15, 2.16, 2.39]}, "next_atom_beyond_those_A": 2.72, "Voronoi_volume_A3": 9.7, "from_the_nearest_Cu_site_A": 1.21, "Bader_charge_e": -0.43}, "host_atoms_well_off_their_sites": 1, "over_the_lowest_form_eV": {"r²SCAN": 0.0}}], "lowest_form_over_the_lowest_state_of_P_here_eV": {"r²SCAN": 2.29, "PBEsol": 2.42, "RPBE": 1.87}, "main_hops": [{"hop": 1, "between_forms": ["A", "A"], "atoms_that_move_A": [["P", 1.71], ["Cu", 1.21]], "P_at_the_top": {"neighbours_A": {"Cu": [2.02, 2.02, 2.27, 2.28, 2.28, 2.28]}, "next_atom_beyond_those_A": 2.79, "Voronoi_volume_A3": 9.8, "Bader_charge_e": -0.4}, "top_over_its_two_ends_eV": {"r²SCAN": [0.63, 0.63]}, "top_over_the_lowest_form_eV": {"r²SCAN": 0.63}}], "lowest_route_in_any_direction": {"hops_in_a_repeat": 2, "repeat_A": 2.53, "highest_hop": 1, "migration_barrier_eV": {"r²SCAN": 0.63, "PBEsol": 0.64, "RPBE": 0.55}}}], "at_the_interface": [{"defect": "P on a site", "searched": {"PET-MAD": {"starts": 25, "forms": 9}, "r²SCAN": {"forms": 6}}, "forms": [{"form": "A", "P": {"height_A": -2.93, "neighbours_A": {"Cu": [2.26, 2.44, 2.44, 2.44, 2.46, 2.48, 2.53, 2.56, 2.59, 2.6, 2.67]}, "next_atom_beyond_those_A": 3.42, "Voronoi_volume_A3": 11.3, "from_the_nearest_Cu_site_A": 0.09, "Bader_charge_e": -0.58}, "over_the_lowest_form_eV": {"r²SCAN": 0.0}}, {"form": "B", "P": {"height_A": -0.84, "neighbours_A": {"N": [1.76]}, "next_atom_beyond_those_A": 2.35, "Voronoi_volume_A3": 11.4, "from_the_nearest_Cu_site_A": 0.26, "Bader_charge_e": 0.33}, "over_the_lowest_form_eV": {"r²SCAN": 0.09}}, {"form": "C", "P": {"height_A": -0.95, "neighbours_A": {"N": [1.75]}, "next_atom_beyond_those_A": 2.27, "Voronoi_volume_A3": 12.7, "from_the_nearest_Cu_site_A": 0.22, "Bader_charge_e": 0.39}, "over_the_lowest_form_eV": {"r²SCAN": 0.12}}], "lowest_form_over_the_lowest_state_of_P_here_eV": {"r²SCAN": 0.0, "PBEsol": 0.11, "RPBE": 0.15}}, {"defect": "P in place of Cu, with one Cu vacancy", "searched": {"PET-MAD": {"starts": 192, "forms": 171, "paths": 588}, "r²SCAN": {"forms": 24, "paths": 14, "further_tops_looked_at": 10}}, "forms": [{"form": "A", "P": {"height_A": -3.12, "neighbours_A": {"Cu": [2.19, 2.39, 2.39, 2.42, 2.42, 2.47, 2.49, 2.53, 2.58, 2.59]}, "next_atom_beyond_those_A": 3.44, "Voronoi_volume_A3": 11.2, "from_the_nearest_Cu_site_A": 0.27, "Bader_charge_e": -0.59}, "emptiest_Cu_site_before_it_was_emptied": {"height_A": -0.8, "neighbours_A": {"N": [2.41, 2.41, 2.41], "Cu": [2.44, 2.44, 2.44, 2.55, 2.55, 2.55], "Al": [2.88, 2.88, 2.88]}, "next_atom_beyond_those_A": 3.63, "Voronoi_volume_A3": 13.0}, "nearest_atom_to_that_site_now_A": 1.99, "P_to_that_A": 2.7, "host_atoms_well_off_their_sites": 1, "over_the_lowest_form_eV": {"r²SCAN": 0.0}}, {"form": "B", "P": {"height_A": -0.92, "neighbours_A": {"N": [1.73]}, "next_atom_beyond_those_A": 2.21, "Voronoi_volume_A3": 13.5, "from_the_nearest_Cu_site_A": 0.49, "Bader_charge_e": 0.47}, "emptiest_Cu_site_before_it_was_emptied": {"height_A": -0.8, "neighbours_A": {"N": [2.41, 2.41, 2.41], "Cu": [2.44, 2.44, 2.44, 2.55, 2.55, 2.55], "Al": [2.88, 2.88, 2.88]}, "next_atom_beyond_those_A": 3.63, "Voronoi_volume_A3": 13.0}, "nearest_atom_to_that_site_now_A": 2.31, "P_to_that_A": 2.31, "host_atoms_well_off_their_sites": 1, "over_the_lowest_form_eV": {"r²SCAN": 0.06}}, {"form": "C", "P": {"height_A": -0.92, "neighbours_A": {"N": [1.73]}, "next_atom_beyond_those_A": 2.22, "Voronoi_volume_A3": 13.3, "from_the_nearest_Cu_site_A": 0.49, "Bader_charge_e": 0.46}, "emptiest_Cu_site_before_it_was_emptied": {"height_A": -0.8, "neighbours_A": {"N": [2.41, 2.41, 2.41], "Cu": [2.44, 2.44, 2.44, 2.55, 2.55, 2.55], "Al": [2.88, 2.88, 2.88]}, "next_atom_beyond_those_A": 3.63, "Voronoi_volume_A3": 13.0}, "nearest_atom_to_that_site_now_A": 2.33, "P_to_that_A": 2.33, "over_the_lowest_form_eV": {"r²SCAN": 0.07}}, {"form": "D", "P": {"height_A": -2.93, "neighbours_A": {"Cu": [2.29, 2.34, 2.38, 2.42, 2.43, 2.5, 2.53, 2.55, 2.56, 2.78]}, "next_atom_beyond_those_A": 3.49, "Voronoi_volume_A3": 11.7, "from_the_nearest_Cu_site_A": 0.07, "Bader_charge_e": -0.6}, "emptiest_Cu_site_before_it_was_emptied": {"height_A": -2.97, "neighbours_A": {"Cu": [2.39, 2.49, 2.5, 2.5, 2.5, 2.5, 2.52, 2.54, 2.55, 2.55, 2.57]}, "next_atom_beyond_those_A": 3.38, "Voronoi_volume_A3": 11.7}, "nearest_atom_to_that_site_now_A": 2.24, "P_to_that_A": 2.48, "over_the_lowest_form_eV": {"r²SCAN": 0.67}}, {"form": "E", "P": {"height_A": -2.94, "neighbours_A": {"Cu": [2.24, 2.41, 2.42, 2.45, 2.47, 2.47, 2.49, 2.52, 2.61, 2.63]}, "next_atom_beyond_those_A": 3.41, "Voronoi_volume_A3": 11.7, "from_the_nearest_Cu_site_A": 0.06, "Bader_charge_e": -0.59}, "emptiest_Cu_site_before_it_was_emptied": {"height_A": -2.93, "neighbours_A": {"Cu": [2.43, 2.49, 2.5, 2.51, 2.51, 2.53, 2.53, 2.54, 2.55, 2.55, 2.61]}, "next_atom_beyond_those_A": 3.38, "Voronoi_volume_A3": 11.9}, "nearest_atom_to_that_site_now_A": 2.38, "P_to_that_A": 2.58, "over_the_lowest_form_eV": {"r²SCAN": 0.68}}], "lowest_form_over_the_lowest_state_of_P_here_eV": {"r²SCAN": 0.18, "PBEsol": 0.38, "RPBE": 0.0}, "main_hops": [{"hop": 1, "between_forms": ["one that isn't listed", "one that isn't listed"], "atoms_that_move_A": [["Cu", 2.24]], "Cu_at_the_top": {"height_A": -2.69, "neighbours_A": {"P": [2.26], "Cu": [2.4, 2.43, 2.45, 2.5, 2.71, 2.91]}, "next_atom_beyond_those_A": 3.05, "Voronoi_volume_A3": 14.6, "Bader_charge_e": 0.14}, "top_over_the_lowest_form_eV": {"r²SCAN": 1.21}}, {"hop": 2, "between_forms": ["one that isn't listed", "one that isn't listed"], "atoms_that_move_A": [["Cu", 2.0], ["Cu", 1.19]], "Cu_at_the_top": {"height_A": -1.9, "neighbours_A": {"P": [2.46], "Cu": [2.47, 2.57, 2.61, 2.71, 2.82, 2.83, 2.86, 2.92], "N": [2.85]}, "next_atom_beyond_those_A": 3.21, "Voronoi_volume_A3": 15.9, "Bader_charge_e": 0.28}, "top_over_the_lowest_form_eV": {"r²SCAN": 1.24}}, {"hop": 3, "between_forms": ["one that isn't listed", "one that isn't listed"], "atoms_that_move_A": [["Cu", 2.25]], "Cu_at_the_top": {"height_A": -2.77, "neighbours_A": {"P": [2.23], "Cu": [2.4, 2.41, 2.45, 2.63, 2.68, 2.79, 2.83]}, "next_atom_beyond_those_A": 3.13, "Voronoi_volume_A3": 14.7, "Bader_charge_e": 0.14}, "top_over_the_lowest_form_eV": {"r²SCAN": 1.25}}, {"hop": 4, "between_forms": ["D", "E"], "atoms_that_move_A": [["P", 2.5]], "P_at_the_top": {"height_A": -3.1, "neighbours_A": {"Cu": [2.2, 2.21, 2.21, 2.3, 2.52, 2.58]}, "next_atom_beyond_those_A": 3.24, "Voronoi_volume_A3": 13.9, "Bader_charge_e": -0.47}, "top_over_its_two_ends_eV": {"r²SCAN": [0.59, 0.59]}, "top_over_the_lowest_form_eV": {"r²SCAN": 1.26}}], "lowest_route_along_[-101]": {"hops_in_a_repeat": 34, "repeat_A": {"[-101]": 6.32, "[1-21]": 6.57}, "highest_hop": 4, "migration_barrier_eV": {"r²SCAN": 1.26, "PBEsol": 1.32, "RPBE": 1.44}}, "lowest_route_along_[1-21]": {"hops_in_a_repeat": 34, "repeat_A": {"[-101]": 6.32, "[1-21]": 6.57}, "highest_hop": 4, "migration_barrier_eV": {"r²SCAN": 1.26, "PBEsol": 1.32, "RPBE": 1.44}}}, {"defect": "P as an interstitial, or on a site beside an interstitial Cu atom", "searched": {"PET-MAD": {"starts": 211, "forms": 107, "paths": 844}, "r²SCAN": {"forms": 25, "paths": 11, "further_tops_looked_at": 19}}, "forms": [{"form": "A", "P": {"height_A": -2.95, "neighbours_A": {"Cu": [2.26, 2.43, 2.46, 2.47, 2.47, 2.48, 2.48, 2.56, 2.56, 2.61, 2.64]}, "next_atom_beyond_those_A": 3.42, "Voronoi_volume_A3": 11.3, "from_the_nearest_Cu_site_A": 0.18, "Bader_charge_e": -0.59}, "Cu_atom_farthest_off_a_site": {"height_A": -0.87, "neighbours_A": {"N": [2.31, 2.35], "Cu": [2.37, 2.46, 2.49, 2.5, 2.5, 2.53, 2.55, 2.67], "Al": [2.67]}, "next_atom_beyond_those_A": 2.99, "Voronoi_volume_A3": 11.7, "from_the_nearest_Cu_site_A": 1.59}, "P_to_that_A": 4.38, "host_atoms_well_off_their_sites": 3, "over_the_lowest_form_eV": {"r²SCAN": 0.0}}, {"form": "B", "P": {"height_A": -2.93, "neighbours_A": {"Cu": [2.32, 2.33, 2.44, 2.48, 2.48, 2.49, 2.51, 2.51, 2.54, 2.57, 2.76]}, "next_atom_beyond_those_A": 3.35, "Voronoi_volume_A3": 11.3, "from_the_nearest_Cu_site_A": 0.25, "Bader_charge_e": -0.59}, "Cu_atom_farthest_off_a_site": {"height_A": -0.86, "neighbours_A": {"N": [2.3, 2.31], "Cu": [2.39, 2.43, 2.49, 2.5, 2.54, 2.54, 2.55, 2.65], "Al": [2.62]}, "next_atom_beyond_those_A": 3.04, "Voronoi_volume_A3": 11.6, "from_the_nearest_Cu_site_A": 1.64}, "P_to_that_A": 3.71, "host_atoms_well_off_their_sites": 3, "over_the_lowest_form_eV": {"r²SCAN": 0.01}}, {"form": "C", "P": {"height_A": -0.83, "neighbours_A": {"N": [1.77]}, "next_atom_beyond_those_A": 2.32, "Voronoi_volume_A3": 12.2, "from_the_nearest_Cu_site_A": 0.47}, "Cu_atom_farthest_off_a_site": {"height_A": -0.91, "neighbours_A": {"N": [2.19, 2.5], "Cu": [2.36, 2.4, 2.47, 2.48, 2.6, 2.67, 2.75], "Al": [2.66]}, "next_atom_beyond_those_A": 3.04, "Voronoi_volume_A3": 12.7, "from_the_nearest_Cu_site_A": 1.76}, "P_to_that_A": 4.45, "host_atoms_well_off_their_sites": 5, "over_the_lowest_form_eV": {"r²SCAN": 0.36}}, {"form": "D", "P": {"height_A": -1.55, "neighbours_A": {"Cu": [2.2, 2.21, 2.24, 2.27, 2.27, 2.3]}, "next_atom_beyond_those_A": 2.95, "Voronoi_volume_A3": 12.5, "from_the_nearest_Cu_site_A": 1.66, "Bader_charge_e": -0.3}, "host_atoms_well_off_their_sites": 3, "over_the_lowest_form_eV": {"r²SCAN": 0.68}}], "lowest_form_over_the_lowest_state_of_P_here_eV": {"r²SCAN": 0.02, "PBEsol": 0.0, "RPBE": 0.32}, "main_hops": [{"hop": 1, "between_forms": ["one that isn't listed", "one that isn't listed"], "atoms_that_move_A": [["P", 1.27], ["Cu", 1.03], ["Cu", 0.84]], "P_at_the_top": {"height_A": -1.17, "neighbours_A": {"Cu": [2.22, 2.23, 2.26, 2.33, 2.34, 2.41], "N": [2.29]}, "next_atom_beyond_those_A": 2.71, "Voronoi_volume_A3": 10.7, "Bader_charge_e": -0.23}, "top_over_the_lowest_form_eV": {"r²SCAN": 0.95}}, {"hop": 2, "between_forms": ["one that isn't listed", "one that isn't listed"], "atoms_that_move_A": [["Cu", 3.25], ["Cu", 1.24]], "Cu_at_the_top": {"height_A": -0.97, "neighbours_A": {"P": [2.21], "Cu": [2.27, 2.3], "N": [2.3, 2.52], "Al": [2.7]}, "next_atom_beyond_those_A": 2.81, "Voronoi_volume_A3": 13.2}, "top_over_the_lowest_form_eV": {"r²SCAN": 0.97}}, {"hop": 3, "between_forms": ["C", "D"], "atoms_that_move_A": [["P", 1.62], ["Cu", 1.47], ["Cu", 1.04], ["Cu", 1.02]], "P_at_the_top": {"height_A": -1.22, "neighbours_A": {"N": [2.23], "Cu": [2.27, 2.27, 2.3, 2.41, 2.41, 2.42]}, "next_atom_beyond_those_A": 2.89, "Voronoi_volume_A3": 12.7, "Bader_charge_e": -0.17}, "top_over_its_two_ends_eV": {"r²SCAN": [0.62, 0.3]}, "top_over_the_lowest_form_eV": {"r²SCAN": 0.98}}, {"hop": 4, "between_forms": ["one that isn't listed", "one that isn't listed"], "atoms_that_move_A": [["Cu", 2.33], ["P", 2.15], ["Cu", 2.02], ["Cu", 1.69]], "P_at_the_top": {"height_A": -1.5, "neighbours_A": {"Cu": [2.18, 2.21, 2.21, 2.29, 2.32, 2.35]}, "next_atom_beyond_those_A": 2.77, "Voronoi_volume_A3": 12.4, "Bader_charge_e": -0.3}, "top_over_the_lowest_form_eV": {"r²SCAN": 0.99}}], "lowest_route_along_[-101]": {"highest_hop": 4, "migration_barrier_eV": {"r²SCAN": 0.99, "PBEsol": 1.1, "RPBE": 0.74}}, "lowest_route_along_[1-21]": {"highest_hop": 4, "migration_barrier_eV": {"r²SCAN": 0.99, "PBEsol": 1.1, "RPBE": 0.74}}}], "result": {"in the perfect crystal": {"carried_in_r²SCAN_by": "P in place of Cu, with one Cu vacancy", "activation_energy_eV": {"r²SCAN": 1.5, "PBEsol": 1.64, "RPBE": 1.29}}, "along [-101]": {"carried_in_r²SCAN_by": "P as an interstitial, or on a site beside an interstitial Cu atom", "activation_energy_eV": {"r²SCAN": 1.0, "PBEsol": 1.1, "RPBE": 1.06}}, "along [1-21]": {"carried_in_r²SCAN_by": "P as an interstitial, or on a site beside an interstitial Cu atom", "activation_energy_eV": {"r²SCAN": 1.0, "PBEsol": 1.1, "RPBE": 1.06}}, "segregation_energy_eV_negative_if_bound": {"r²SCAN": -0.53, "PBEsol": -0.6, "RPBE": -0.58}, "easiest_top_over_the_lowest_state_in_the_perfect_crystal_eV": {"r²SCAN": 0.47, "PBEsol": 0.5, "RPBE": 0.48}, "easiest_direction_less_the_perfect_crystal_eV": {"r²SCAN": -0.5, "PBEsol": -0.54, "RPBE": -0.23}, "agreement": "The methods agree on the sign. In r²SCAN, PBEsol and RPBE the activation energy is lower along the interface. They span 0.31 eV, or 57% of the largest.", "with_the_segregation_energy_counted": {"about": "That difference plus the segregation energy is the change in the activation energy of the flux of P, while it's dilute and in equilibrium with the perfect crystal. A strongly bound one soon fills its sites, and then gains less.", "easiest_direction_less_the_perfect_crystal_eV": {"r²SCAN": -1.03, "PBEsol": -1.14, "RPBE": -0.81}, "agreement": "The methods agree on the sign. In r²SCAN, PBEsol and RPBE that flux has a lower activation energy along the interface. They span 0.33 eV, or 29% of the largest."}, "log10_rates": {"about": "The common logarithm of (kT/h) exp(−E/kT), per second, with that activation energy as E. The prefactor is assumed, and entropies and correlation are left out, so it may be off by a few powers of ten.", "at_100_C": {"easiest direction": {"r²SCAN": -0.6, "PBEsol": -2.0, "RPBE": -1.4, "spread": 1.4}, "perfect crystal": {"r²SCAN": -7.4, "PBEsol": -9.3, "RPBE": -4.5, "spread": 4.8}}, "at_400_C": {"easiest direction": {"r²SCAN": 5.7, "PBEsol": 4.9, "RPBE": 5.2, "spread": 0.8}, "perfect crystal": {"r²SCAN": 1.9, "PBEsol": 0.9, "RPBE": 3.5, "spread": 2.6}}}}, "structures": {"of": "P as an interstitial, or on a site beside an interstitial Cu atom, at the interface, relaxed in r²SCAN", "cell_A": [[8.849, 2.1896, 0.0], [-6.3207, 6.5687, 0.0], [0.0, 0.0, 24.7168]], "interface_at_z_A": 12.36, "symbols": "N N N N N N N N N Al Al Al Al Al Al Al Al Al Cu Cu Cu Cu Cu Cu Cu Cu Cu Cu Cu Cu Cu N N N N N N N N N Al Al Al Al Al Al Al Al Al N N N N N N N N N Al Al Al Al Al Al Al Al Al N N N N N N N N N Al Al Al Al Al Al Al Al Al Cu Cu Cu Cu Cu Cu Cu Cu Cu Cu Cu Cu Cu Cu Cu Cu Cu Cu Cu Cu Cu Cu Cu Cu Cu Cu Cu Cu Cu Cu Cu Cu Cu Cu Cu Cu Cu Cu Cu Cu Cu Cu Cu Cu Cu Cu Cu Cu Cu Cu Cu Cu Cu Cu Cu Cu Cu Cu Cu Cu Cu Cu Cu Cu Cu Cu Cu Cu Cu Cu Cu Cu Cu Cu Cu P", "lowest_form_A": [[-2.94, 5.58, 20.79], [-0.85, 3.39, 20.79], [-0.0, 6.32, 20.79], [1.27, 1.2, 20.8], [2.1, 4.13, 20.8], [2.95, 7.04, 20.79], [4.22, 1.95, 20.8], [5.05, 4.87, 20.79], [7.16, 2.67, 20.79], [-3.35, 7.28, 21.42], [-1.26, 5.09, 21.43], [-0.41, 8.02, 21.44], [0.83, 2.9, 21.42], [1.68, 5.84, 21.44], [2.53, 8.74, 21.44], [3.79, 3.66, 21.42], [-4.21, 4.38, 21.43], [6.73, 4.37, 21.43], [5.06, 5.32, 23.73], [-5.07, 5.36, 23.77], [-0.0, 0.98, 23.82], [-1.25, 3.17, 23.73], [-2.55, 5.35, 23.73], [2.51, 0.97, 23.88], [1.28, 3.16, 23.88], [0.02, 5.35, 23.77], [-1.28, 7.52, 23.82], [3.79, 3.14, 23.88], [2.55, 5.34, 23.82], [1.26, 7.53, 23.75], [6.32, 3.14, 23.77], [-3.38, 7.25, 13.32], [-1.27, 5.03, 13.24], [-0.42, 7.94, 13.24], [0.83, 2.85, 13.28], [1.71, 5.77, 13.3], [8.84, 2.12, 13.25], [3.78, 3.58, 13.36], [-4.22, 4.33, 13.23], [6.71, 4.29, 13.28], [-2.95, 5.54, 13.82], [-0.87, 3.33, 13.8], [0.0, 6.23, 13.82], [1.26, 1.16, 13.89], [2.1, 4.07, 13.89], [2.95, 6.98, 13.89], [4.22, 1.88, 13.88], [5.04, 4.81, 13.88], [7.14, 2.61, 13.88], [-2.95, 5.55, 15.75], [-0.85, 3.35, 15.74], [-0.0, 6.27, 15.75], [1.25, 1.17, 15.79], [2.1, 4.08, 15.79], [2.95, 7.01, 15.78], [4.22, 1.89, 15.79], [5.05, 4.83, 15.78], [7.16, 2.62, 15.77], [-3.37, 7.25, 16.37], [-1.27, 5.06, 16.35], [-0.42, 7.97, 16.38], [0.82, 2.88, 16.38], [1.68, 5.79, 16.37], [2.52, 8.71, 16.39], [3.79, 3.6, 16.38], [4.64, 6.53, 16.38], [6.74, 4.33, 16.36], [-3.37, 7.27, 18.28], [-1.26, 5.08, 18.26], [-0.42, 7.99, 18.28], [0.84, 2.89, 18.29], [1.68, 5.81, 18.28], [2.52, 8.73, 18.29], [3.79, 3.62, 18.29], [4.64, 6.54, 18.28], [6.74, 4.35, 18.27], [-2.94, 5.57, 18.88], [-0.85, 3.38, 18.88], [-0.0, 6.29, 18.88], [1.26, 1.19, 18.89], [2.1, 4.11, 18.89], [2.95, 7.03, 18.89], [4.21, 1.92, 18.89], [5.05, 4.84, 18.88], [7.16, 2.65, 18.89], [6.33, 4.65, 1.12], [-3.8, 4.65, 1.12], [-5.07, 6.84, 1.19], [-0.0, 2.47, 1.18], [-1.26, 4.66, 1.12], [-2.53, 6.84, 1.18], [2.53, 2.46, 1.21], [1.27, 4.67, 1.18], [0.01, 6.85, 1.16], [5.07, 2.45, 1.19], [3.8, 4.66, 1.17], [2.52, 6.85, 1.16], [7.58, 2.46, 1.17], [-1.27, 1.77, 3.21], [-2.52, 3.96, 3.19], [-3.79, 6.15, 3.22], [1.27, 1.77, 3.24], [-0.0, 3.96, 3.21], [-1.26, 6.15, 3.22], [3.8, 1.77, 3.24], [2.53, 3.97, 3.23], [1.27, 6.16, 3.23], [6.33, 1.77, 3.24], [5.07, 3.97, 3.21], [3.8, 6.16, 3.21], [2.52, 8.34, 3.24], [-2.53, 5.45, 5.28], [2.54, 1.07, 5.3], [1.27, 3.28, 5.28], [0.01, 5.46, 5.29], [-1.26, 7.64, 5.3], [3.8, 3.28, 5.28], [2.54, 5.47, 5.28], [1.26, 7.64, 5.31], [6.33, 3.27, 5.28], [5.07, 5.46, 5.27], [-5.06, 5.46, 5.29], [0.0, 1.08, 5.29], [-1.26, 3.27, 5.27], [-1.25, 4.76, 7.32], [-2.52, 6.94, 7.38], [2.55, 2.57, 7.34], [1.29, 4.77, 7.33], [-0.02, 6.97, 7.39], [5.07, 2.61, 7.33], [3.8, 4.77, 7.34], [2.52, 6.96, 7.36], [7.6, 2.58, 7.34], [6.34, 4.77, 7.33], [-3.82, 4.74, 7.34], [-5.05, 6.95, 7.36], [0.03, 2.58, 7.34], [0.01, 4.1, 9.39], [0.06, 8.59, 9.44], [3.84, 1.92, 9.42], [2.51, 4.08, 9.42], [1.18, 6.31, 9.45], [6.41, 3.72, 11.43], [5.07, 4.14, 9.41], [3.73, 6.26, 9.44], [2.56, 8.46, 9.43], [-1.18, 1.94, 9.39], [-2.5, 4.07, 9.38], [-3.75, 6.22, 9.45], [1.32, 1.87, 9.42], [1.14, 3.31, 11.4], [-1.28, 5.11, 11.32], [-1.12, 7.72, 11.39], [3.81, 3.46, 11.42], [2.29, 5.56, 11.44], [1.29, 7.85, 11.52], [-5.07, 5.59, 11.49], [0.04, 1.16, 11.46], [5.09, 5.8, 11.41], [2.66, 1.12, 11.44], [-1.27, 6.31, 9.41]], "top_of_the_easiest_route_A": [[-2.94, 5.58, 20.79], [-0.85, 3.39, 20.79], [-0.0, 6.32, 20.79], [1.27, 1.2, 20.8], [2.1, 4.13, 20.8], [2.95, 7.04, 20.79], [4.22, 1.95, 20.8], [5.05, 4.87, 20.79], [7.16, 2.67, 20.79], [-3.35, 7.28, 21.42], [-1.26, 5.09, 21.43], [-0.41, 8.02, 21.44], [0.83, 2.9, 21.42], [1.68, 5.84, 21.44], [2.53, 8.74, 21.44], [3.79, 3.66, 21.42], [-4.21, 4.38, 21.43], [6.73, 4.37, 21.43], [5.06, 5.32, 23.73], [-5.07, 5.36, 23.77], [-0.0, 0.98, 23.82], [-1.25, 3.17, 23.73], [-2.55, 5.35, 23.73], [2.51, 0.97, 23.88], [1.28, 3.16, 23.88], [0.02, 5.35, 23.77], [-1.28, 7.52, 23.82], [3.79, 3.14, 23.88], [2.55, 5.34, 23.82], [1.26, 7.53, 23.75], [6.32, 3.14, 23.77], [-3.41, 7.35, 13.36], [-1.33, 5.21, 13.37], [-0.46, 8.08, 13.32], [0.8, 2.98, 13.34], [1.66, 5.91, 13.21], [8.8, 2.26, 13.32], [3.74, 3.7, 13.32], [-4.27, 4.45, 13.3], [6.68, 4.44, 13.33], [-3.02, 5.64, 13.93], [-0.9, 3.47, 13.85], [-0.01, 6.38, 13.88], [1.22, 1.28, 13.91], [2.05, 4.2, 13.89], [2.91, 7.12, 13.89], [4.17, 1.99, 13.91], [5.0, 4.93, 13.85], [7.12, 2.75, 13.89], [-2.99, 5.63, 15.82], [-0.88, 3.45, 15.78], [-0.01, 6.37, 15.79], [1.23, 1.26, 15.81], [2.07, 4.19, 15.79], [2.91, 7.1, 15.79], [4.18, 1.98, 15.81], [5.01, 4.91, 15.78], [7.13, 2.72, 15.8], [-3.4, 7.34, 16.4], [-1.29, 5.15, 16.37], [-0.45, 8.07, 16.39], [0.81, 2.96, 16.38], [1.66, 5.88, 16.4], [2.49, 8.8, 16.39], [3.76, 3.69, 16.38], [4.6, 6.6, 16.39], [6.7, 4.42, 16.37], [-3.39, 7.32, 18.3], [-1.28, 5.13, 18.28], [-0.44, 8.04, 18.29], [0.82, 2.94, 18.29], [1.67, 5.86, 18.3], [2.51, 8.78, 18.3], [3.77, 3.67, 18.29], [4.61, 6.59, 18.29], [6.72, 4.4, 18.28], [-2.96, 5.61, 18.88], [-0.86, 3.42, 18.88], [-0.02, 6.34, 18.89], [1.25, 1.23, 18.89], [2.09, 4.15, 18.89], [2.93, 7.07, 18.89], [4.2, 1.96, 18.89], [5.04, 4.88, 18.88], [7.14, 2.7, 18.89], [6.36, 4.56, 1.11], [-3.76, 4.56, 1.1], [-5.04, 6.74, 1.17], [0.02, 2.37, 1.16], [-1.23, 4.57, 1.11], [-2.5, 6.74, 1.16], [2.56, 2.37, 1.2], [1.3, 4.57, 1.17], [0.04, 6.75, 1.15], [5.1, 2.36, 1.18], [3.84, 4.57, 1.17], [2.56, 6.75, 1.15], [7.62, 2.36, 1.14], [-1.22, 1.58, 3.18], [-2.46, 3.79, 3.17], [-3.73, 5.97, 3.2], [1.32, 1.59, 3.21], [0.05, 3.78, 3.18], [-1.2, 5.97, 3.18], [3.86, 1.59, 3.22], [2.6, 3.79, 3.22], [1.34, 5.97, 3.2], [6.38, 1.58, 3.21], [5.12, 3.79, 3.21], [3.87, 5.98, 3.19], [2.59, 8.15, 3.2], [-2.44, 5.2, 5.25], [2.61, 0.82, 5.27], [1.36, 3.0, 5.24], [0.1, 5.19, 5.22], [-1.18, 7.38, 5.26], [3.89, 3.01, 5.28], [2.65, 5.2, 5.24], [1.36, 7.37, 5.25], [6.41, 2.99, 5.26], [5.16, 5.2, 5.26], [-4.96, 5.2, 5.26], [0.09, 0.8, 5.23], [-1.18, 2.99, 5.22], [-1.16, 4.4, 7.24], [-2.42, 6.63, 7.33], [2.65, 2.22, 7.35], [1.43, 4.43, 7.23], [0.13, 6.59, 7.28], [5.18, 2.21, 7.34], [3.95, 4.41, 7.34], [2.66, 6.61, 7.31], [7.73, 2.21, 7.3], [6.44, 4.38, 7.3], [-3.69, 4.43, 7.32], [-4.94, 6.6, 7.33], [0.12, 2.18, 7.24], [0.24, 3.62, 9.14], [-1.11, 5.83, 9.29], [4.0, 1.46, 9.52], [2.66, 3.64, 9.38], [1.41, 5.83, 9.35], [6.54, 1.43, 9.32], [5.22, 3.59, 9.47], [3.91, 5.78, 9.41], [2.73, 7.96, 9.44], [-1.09, 1.42, 9.38], [-2.5, 3.6, 9.29], [-3.62, 5.87, 9.42], [1.41, 1.44, 9.42], [0.96, 3.02, 11.4], [-2.27, 2.25, 11.41], [-1.64, 6.07, 11.61], [3.72, 3.22, 11.45], [2.5, 5.21, 11.44], [1.35, 7.2, 11.46], [-4.56, 4.89, 11.43], [0.08, 0.55, 11.44], [5.69, 1.94, 11.44], [2.61, 0.86, 11.46], [-1.02, 4.08, 10.86]]}, "notes_on_the_results": {"doubts": ["For P as an interstitial, or on a site beside an interstitial Cu atom, at the interface: its highest hop along [-101] moves 4 atoms at once, by 8.2 Å in all, in a cell only 9.1 Å wide, so its barrier may depend on that width.", "For P as an interstitial, or on a site beside an interstitial Cu atom, at the interface: its highest hop along [1-21] moves 4 atoms at once, by 8.2 Å in all, in a cell only 9.1 Å wide, so its barrier may depend on that width."]}, "run_times": ["search for forms and paths on the learned potential PET-MAD, 31 runs (107 to 161 atoms): 2 to 2,527 s each on 8 vCPUs (AMD EPYC, Intel Xeon).", "search for forms and paths on the learned potential PET-MAD, 2 runs (159 to 161 atoms): 4,431 to 6,177 s each on 16 vCPUs (Intel Xeon).", "force constants on the learned potential PET-MAD, from which DFT's optimiser starts, 29 runs (159 to 161 atoms): 60 to 329 s each on 8 vCPUs (AMD EPYC, Intel Xeon).", "r²SCAN relaxations of forms, paths and saddles in the DFT code, 38 runs (159 to 161 atoms): 12 to 121 s each on one H100.", "r²SCAN single point, with a search for lower electronic states, in the DFT code, 27 runs (107 to 161 atoms): 37 to 61 s each on one H100.", "PBEsol stresses of the perfect crystal, for its lattice, in the DFT code (1 atoms): 4 s on 16 vCPUs (AMD EPYC).", "PBEsol single point, with a search for lower electronic states, in the DFT code, 16 runs (107 to 161 atoms): 22 to 43 s each on one H100.", "RPBE stresses of the perfect crystal, for its lattice, in the DFT code (1 atoms): 5 s on 16 vCPUs (AMD EPYC).", "RPBE single point, with a search for lower electronic states, in the DFT code, 16 runs (107 to 161 atoms): 24 to 36 s each on one H100.", "r²SCAN single point, with a search for lower electronic states, in the DFT code (160 atoms): 44 s on one H200.", "PBEsol single point, with a search for lower electronic states, in the DFT code (160 atoms): 29 s on one H200.", "RPBE single point, with a search for lower electronic states, in the DFT code (160 atoms): 29 s on one H200.", "r²SCAN relaxations of forms, paths and saddles in the DFT code, 8 runs (107 to 109 atoms): 103 to 1,361 s each on 8 vCPUs (AMD EPYC, AMD EPYC 9755, Intel Xeon 6975P-C)."]}